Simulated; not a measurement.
{"formula": "Y4NiRh2", "space_group": "R-3m", "property": "Bader charges", "method": {"name": "r²SCAN, with Bader's analysis of the density", "program": "our DFT code", "known_error": "In our tests on over 100 crystals, our DFT code's and VASP's mean charges of an element differed by 0.01 e in the median, and by about 0.3 e at most, in perchlorates, where our DFT code's match a calculation with all the electrons."}, "notes": ["A Bader charge is not an oxidation state: in a salt it's usually smaller, and in an alloy it also counts how the atoms share the space.", "Our own script averages the atoms' charges, and gives any maximum of the density on a bond between two like atoms of a non-metal or metalloid to those atoms.", "Electrons between the atoms, as in an electride, count as an atom's unless the density has a maximum there."], "structure": {"cell": {"a": 4.781, "c": 23.667}, "sites": [["Y", "6c", 0, 0, 0.1247], ["Y", "6c", 0, 0, 0.3754], ["Ni", "3a", 0, 0, 0], ["Rh", "6c", 0, 0, 0.2516]], "relaxed_in": "r²SCAN", "starting_structure": "a calculated one from the Alexandria database"}, "values": {"mean_charges_e": {"Y": 1.5, "Ni": -1.29, "Rh": -2.35}, "mean_basin_volumes_Å3": {"Y": 16.9, "Ni": 21.3, "Rh": 33.7}}, "ground_state": {"method": "r²SCAN", "program": "our DFT code", "energy_above_hull_meV_per_atom": 39, "magnetic_order": "none"}, "run_times": {"this_property": ["Our DFT code, r²SCAN single point with Bader charges (7 atoms, 784 k-points): 21 s on 4 vCPUs (AMD EPYC)."]}}